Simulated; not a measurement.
{"formula": "TaNbCrRu", "space_group": "F-43m", "property": "orbital make-up of the electronic states", "method": {"name": "r²SCAN, with Löwdin's projections of the states", "program": "our DFT code", "known_error": "In our tests on 61 crystals, our DFT code and VASP agreed within 0.05 eV on a centre and 1 point on a share nine times in ten, but another choice of orbitals often changes a share by 10 to 60% of itself, and typically moves a centre by 0.1 eV, or by 0.3 for an early metal's d and 0.7 for a metal's p."}, "notes": ["Our DFT code projects the states on free atoms' orbitals, made orthogonal by Löwdin's method, and our own script averages over energy, so counts and shares are approximate.", "A shell's centre is the mean energy of the middle 80% of its filled states, over all its element's atoms, and its marks are the means around their 10% and 90% points. Its count includes its share of the bonds, so a formally empty shell has one too.", "Energies are from the Fermi level, and states are counted down to −12 eV, or −17 for Ta 5d, Nb 4d and Cr 3d. A shell may have gaps between its marks, so its centre is a mean and needn't be a level. Weight in a distant band can pull a mark far out, and the centre too.", "Densities of states are of both spins, and are converged to about 5%, except beside narrow peaks and in dips. Those at the Fermi level are averaged over about 0.1 eV, so beside a steep edge they take in its tail.", "The rest of the states lies in shells that aren't named, such as most elements' outer s, or in no orbital, as between the atoms. Most metals' empty p shells aren't projected on, so their neighbours' counts and shares take in part of that weight.", "These states are calculated without spin–orbit coupling, which would split Ta 5d.", "The remaining notes are on the crystal's structure and ground state.", "r²SCAN puts the magnetic metals Cr, Fe and Co too low in energy beside many of their compounds, so one that has been made can seem unstable, most of all where that element is among its competing phases."], "values": {"filled_shells": {"Ta 5d": {"electrons_per_atom": 3.8, "centre_eV": -2.96, "lower_mark_eV": -4.8, "upper_mark_eV": -1.2}, "Nb 4d": {"electrons_per_atom": 4.1, "centre_eV": -2.99, "lower_mark_eV": -5.1, "upper_mark_eV": -1.2}, "Cr 3d": {"electrons_per_atom": 5.3, "centre_eV": -1.68, "lower_mark_eV": -4.0, "upper_mark_eV": -0.7}, "Ru 4d": {"electrons_per_atom": 7.2, "centre_eV": -3.6, "lower_mark_eV": -4.9, "upper_mark_eV": -1.6}}, "states_at_the_fermi_level_per_eV_per_atom": 0.32, "mean_states_per_eV_per_atom_in_ranges_from_the_fermi_level": {"−1.5 to 0 eV": 0.9, "−0.3 to 0 eV": 0.17, "0 to 0.3 eV": 0.4, "0 to 1.5 eV": 1.09}, "shares_at_the_fermi_level_percent": {"Cr 3d": 36, "Nb 4d": 17, "Ta 5d": 13, "Ru 4d": 11, "the rest": 23}, "states_at_the_fermi_level_per_eV_per_atom_of_its_element": {"Ta 5d": 0.17, "Nb 4d": 0.22, "Cr 3d": 0.46, "Ru 4d": 0.14}}, "structure": {"cell": {"a": 6.242}, "sites": [["Ta", "4a", 0, 0, 0], ["Nb", "4b", 0.5, 0.5, 0.5], ["Cr", "4c", 0.25, 0.25, 0.25], ["Ru", "4d", 0.75, 0.75, 0.75]], "relaxed_in": "r²SCAN", "starting_structure": "a calculated one from the Alexandria database"}, "ground_state": {"method": "r²SCAN", "program": "our DFT code", "energy_above_hull_meV_per_atom": 59, "magnetic_order": "none"}, "notes_on_the_results": {"notes": ["Within 1.5 eV of the Fermi level the density of states, per eV and atom and averaged over about 0.1 eV, is highest (2.10) at +1.10 eV. Within 1.5 eV of the Fermi level it is lowest (0.12) at −0.25 eV."]}, "run_times": {"this_property": ["Our DFT code, r²SCAN single point with density of states (4 atoms, 10×10×10 k-mesh, 18×18×18 k-mesh for the density of states): 31 s on 4 vCPUs (Intel Xeon)."]}}